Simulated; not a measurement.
{"title": "A matched pair for the selective deposition of Mo: Mo(MeCp)(CO)₂(NO), with no inhibitor, on Co(0001) and on SiO₂", "precursor": "Mo(MeCp)(CO)₂(NO) [dicarbonyl(methylcyclopentadienyl)(nitrosyl)molybdenum]", "co-reactant": "H₂ [hydrogen]", "series": ["Selective deposition: Mo(MeCp)(CO)₂(NO) [dicarbonyl(methylcyclopentadienyl)(nitrosyl)molybdenum], with no inhibitor, on two surfaces. The first is each member in turn, and the second is amorphous SiO₂ with 4.1 OH per nm²", "Selective deposition: each precursor, with no inhibitor, on two surfaces. The first is bare Co(0001), and the second is amorphous SiO₂ with 4.1 OH per nm²"], "method": "Plane-wave PAW DFT, on periodic slabs. Learned potentials quenched any glass and proposed the poses and paths, and r²SCAN+rVV10 refined the lowest, so it gives the structures, bond lengths and charges. The other functionals' energies are single points on those structures, with hybrids only where the slab has a gap. A lower pose or path may exist, and only a few sorts of first reaction were searched.", "known_errors": "Such calculations failed our test of whether they predict a measured selectivity. A kinetic rule, which we fixed beforehand, turned their energies into a call of growth on one surface, on the other, or with no selectivity. It was right for 22 of 50 published cases (44%), where always saying “no selectivity” is right for 25. Of the 25 selective cases it got 6 and had 3 backwards, and it called 9 of the other 25 selective. Where all the functionals agreed it was right for 19 of 38. On 24 further cases it got 11, as does that same guess. This tests the slabs, the energies and that rule together, and says nothing of any one energy's accuracy. The simpler comparisons of rates that are given here weren't tested themselves, and neither they nor the methods' agreement should be read as a forecast of whether or where a film grows. Each surface is one small, ideal patch, which is taken to stay as it is. A rate is that of the most reactive site that was found, however scarce, so a face with few such sites can seem as reactive as one with many. Steps, grain boundaries, dirt, later reactions, the precursor's decomposition in the gas and the growth of nuclei are left out, so a ratio of first steps' rates isn't a film's selectivity. This method's transition states missed our check against measurements: r²SCAN+rVV10 put 18 of 19, mostly of small molecules on silicon and metals, lower against the gas than experiments do, and was off by 0.38 eV on average (76% of their mean size, or 3.7 decades in a rate at 250 °C), and rev-vdW-DF2 by 0.30 eV (59%). A second check judged r²SCAN+rVV10's mean errors by pass marks that we fixed beforehand. Its measurements are mostly of small molecules, and its desorptions mostly of weakly bound ones, near 200 K. The 55 free-energy barriers to desorption from metals were 22% off, mostly too high, which passes, but is no better than guessing one value for all (rev-vdW-DF2 was 30% off, mostly too low, and misses). Without Au and Ag r²SCAN+rVV10's error is 32%, which would miss. The 31 on bare oxides and graphite were 18% off, which passes (rev-vdW-DF2 was 29% off, and misses). The 20 prefactors of desorption were 1.5 decades off, mostly too high, which only just passes, but is no better than guessing one value for all. The 16 free-energy barriers to a first reaction on metals were 26% off, mostly too low, which misses (rev-vdW-DF2 was 26% off, mostly too low, and misses). The 14 free-energy barriers to a layer's decomposition on metals were 51% off, mostly too high, which misses, and is no better than guessing one value for all (rev-vdW-DF2 was 50% off, and misses). The worst was four times too high, in a perfect layer that left its fragments no free site, and 3 more layers gave no value. The 10 chances that a precursor reacts at a collision were 4.2 decades off, too high in 8, which misses, and is no better than guessing one value for all (rev-vdW-DF2 was 4.0 decades off, too high in 8, and misses). About half of those references are our estimates from the dose that saturates a face, whereas the calculation is for its best site. The 12 chances that H₂ or CH₄ reacts at a collision with a metal were 1.6 decades off, too high in 12, which passes (rev-vdW-DF2 was 1.0 decades off, too high in 10, and passes). The 43 full layers' densities were 27% off, which misses. On metals the outcome was right for 42 of 43 molecules that react on heating, and 18 of 27 that leave whole, which misses. Another 5 of its slowest cases hadn't ended. No rate was checked for a precursor of Mo, Ru or Hf, on a native oxide, or for any precursor on a layer. The SiO₂ slab isn't in its lowest form. The values here count from the slab as it was prepared, unless they say otherwise.", "definitions": "Energies are electronic ones, in eV, with no zero-point term. A binding energy, a top and a reaction energy count from the surface and the molecule apart, and are negative where they lie lower. A reaction's top is its highest saddle, or what stands in for one, and its products may lie higher still. Its barrier is that top above the whole molecule's bound state, as it's given. No barrier was searched between that state and the gas or a path's start, so the desorption barrier is taken as the binding's size. A reaction's values are those of the site where its path was followed, and its product may lie lower at another. A table of the fastest reaction's rates takes each method's own fastest at each temperature. A star marks what is bound to the surface, and ·H a molecule or ligand that has taken up a hydrogen.", "rates": {"about": "Rates are by transition-state theory, from each named method's energies on r²SCAN+rVV10's structures, with a value for each temperature. The spread is the range of the methods' logarithms. rev-vdW-DF2 and optB88-vdW are close kin, so their agreement shows little. Gases are ideal, with their translation, rigid rotation, symmetry number and spin. Calculated vibrations are r²SCAN+rVV10's harmonic ones, of the whole molecule and of the surface's light atoms that it engages. A small imaginary one counts as real, and any under 50 cm⁻¹ is raised to that. Estimated vibrations come from a rule of ours, which turns a gas's rigid motions into soft vibrations and is fitted to calculated ones, so their prefactors are only typical ones. On 919 calculated states, most of them outside that fit, it misses the free energy's thermal part by 12% on average (about 13-fold in a rate at 280 °C), and by far more with bulky ligands, so it's shifted to match a like calculated state where there is one. Where H₂ meets a precursor's fragment, the estimate for a top or an added product is instead the median of the like calculated ones, which misses those by 7% on average. Every site is taken to cover 0.2 nm², to match the calculated one, to ignore its neighbours and to trap each molecule that strikes it while it's empty. Desorption follows from that by detailed balance. “At once” marks a constant over kT/h, about 10¹³ s⁻¹, where this theory fails and no spread is given. A reaction's rate is how fast an unreacted site is converted for good, if that were its only reaction. A product can fall back until its by-product leaves, or until a further step uses it up, which is assumed to take a second. Only the time that a site spends unreacted is counted, so a rate can exceed that step's. An H atom that splits off an arriving molecule on a metal is assumed not to return. The rate includes the wait for a molecule, so it can't exceed the collisions, and methods that all reach that limit may still differ on the barrier. Tunnelling, other conformers and a weakly bound molecule's free gliding are left out, so the spread isn't the whole error. These are single steps on an ideal face, and not rates of growth.", "celsius": [150, 250, 350], "pressures_Pa": {"precursor": 10, "co-reactant": 100}}, "surfaces": {"Co(0001)": {"is": "bare Co(0001)", "work_function_eV": {"r²SCAN+rVV10": 5.11}}, "SiO₂": {"is": "amorphous SiO₂ with 4.1 OH per nm²", "note": "This is one patch of 1.5 nm² of one glass, whose sites differ from each other and from other patches'. It has strained small rings, and hollows about 5 Å deep.", "slab's_band_edges_from_the_vacuum_eV": {"r²SCAN+rVV10": {"highest_filled": -8.15, "lowest_empty": -1.93}, "HSE06-D3(BJ)": {"highest_filled": -9.09, "lowest_empty": -1.75}}}}, "precursor_on_the_clean_surfaces": {"Co(0001)": {"cell": "0.84 nm², 64 atoms before the gas, 3×3 k-points and 540 eV", "whole_molecule": {"held_by": "5 bonds between its C and the face's Co, 3 bonds between its N and the face's Co, 4 bonds between its Mo and the face's Co and 3 bonds between its O and the face's Co", "shortest_distances_Å": {"its C to the face's Co": 1.87, "its N to the face's Co": 1.88, "its Mo to the face's Co": 2.6}, "its_most_stretched_bond": "N–O, by 12%", "bader_charge_of_the_bound_molecule_e": -1.56, "binding_energy_eV": {"r²SCAN+rVV10": -3.25, "rev-vdW-DF2": -3.07, "optB88-vdW": -2.96, "spread": "0.29 eV (9%)"}, "vibrations": "calculated", "desorption": {"log10_prefactor_per_second_at_250_C": 20.5, "log10_rate_constant_per_second": {"r²SCAN+rVV10": [-18.1, -10.7, -5.7], "rev-vdW-DF2": [-16.0, -9.0, -4.3], "optB88-vdW": [-14.7, -8.0, -3.4], "spread": [3.4, 2.7, 2.3]}}}, "fastest_reaction_by_r²SCAN+rVV10_at_250_C": {"equation": "Mo(MeCp)(CO)₂(NO) → O* + C₈H₇MoNO₂*", "doubts": ["Some of these results are doubtful; see the notes after them."], "sort": "scission of its N–O bond", "lengths_at_its_top_Å": {"N–O, parting": 1.63}, "bader_charge_of_the_gas's_atoms_at_its_end_e": -2.43, "barrier_eV": {"r²SCAN+rVV10": 0.6, "rev-vdW-DF2": 0.61, "optB88-vdW": 0.6, "spread": "0.01 eV (2%)"}, "top_eV": {"rev-vdW-DF2": -2.47, "optB88-vdW": -2.37}, "reaction_energy_eV": {"r²SCAN+rVV10": -5.43, "rev-vdW-DF2": -5.2, "optB88-vdW": -5.09, "spread": "0.34 eV (6%)"}, "vibrations": "calculated and estimated", "log10_prefactor_per_second_at_250_C": 13.1, "notes_on_the_results": {"doubts": ["Its reaction energy is that of a lower form of the product, to which no way was calculated."]}}, "log10_rate_of_the_fastest_reaction_per_site_per_second": {"r²SCAN+rVV10": [4.2, 4.2, 4.1], "rev-vdW-DF2": [4.2, 4.2, 4.1], "optB88-vdW": [4.2, 4.2, 4.1], "spread": [0.0, 0.0, 0.0]}, "other_reactions": [{"equation": "Mo(MeCp)(CO)₂(NO) → Mo(MeCp)(CO)(NO)* + CO*", "doubts": ["Some of these results are doubtful; see the notes after them."], "r²SCAN+rVV10": {"top_eV": -2.85, "reaction_energy_eV": -3.53}, "notes_on_the_results": {"doubts": ["At 250 °C its product mostly falls back.", "One of its bonds parts where no saddle was located, so its saddle is that of another stage."]}}, {"equation": "Mo(MeCp)(CO)₂(NO) → Mo(MeCp)(CO)₂* + NO*", "doubts": ["Some of these results are doubtful; see the notes after them."], "r²SCAN+rVV10": {"reaction_energy_eV": -3.21}, "notes_on_the_results": {"doubts": ["At 250 °C its product mostly falls back.", "One of its bonds parts where no saddle was located, so its saddle is that of another stage."]}}, {"equation": "Mo(MeCp)(CO)₂(NO) → C₈H₆MoNO₃* + H*, by C–H scission", "r²SCAN+rVV10": {"top_eV": -1.9, "reaction_energy_eV": -2.23}}]}, "SiO₂": {"cell": "1.45 nm², 101 atoms before the gas, 1×1 k-points and 540 eV", "doubts": ["Some of these results are doubtful; see the notes after them."], "whole_molecule": {"held_by": "2 hydrogen bonds between its O and the face's H", "shortest_distances_Å": {"its O to the face's H": 1.76}, "its_most_stretched_bond": "N–O, by 3%", "bader_charge_of_the_bound_molecule_e": 0.03, "binding_energy_eV": {"r²SCAN+rVV10": -1.17, "rev-vdW-DF2": -1.04, "optB88-vdW": -1.4, "HSE06-D3(BJ)": -1.32, "ωB97M-V": -1.34, "spread": "0.36 eV (31%)"}, "vibrations": "calculated", "desorption": {"log10_prefactor_per_second_at_250_C": 19.3, "log10_rate_constant_per_second": {"r²SCAN+rVV10": [6.5, 9.0, 10.6], "rev-vdW-DF2": [8.1, 10.2, 11.7], "optB88-vdW": [3.7, 6.7, 8.7], "HSE06-D3(BJ)": [4.7, 7.5, 9.4], "ωB97M-V": [4.5, 7.3, 9.2], "spread": [4.4, 3.5, 3.0]}}}, "fastest_reaction_by_r²SCAN+rVV10_at_250_C": {"equation": "O–H* + Mo(MeCp)(CO)₂(NO) → O–Mo(CO)₂(NO)* + MeCpH", "sort": "exchange of its MeCp with the face's O–H", "lengths_at_its_top_Å": {"O–H, parting": 0.98, "H–C, forming": 1.93, "Mo–O, forming": 2.52}, "barrier_eV": {"r²SCAN+rVV10": 1.79, "rev-vdW-DF2": 1.82, "optB88-vdW": 1.83, "HSE06-D3(BJ)": 1.87, "ωB97M-V": 2.08, "spread": "0.29 eV (16%)"}, "top_eV": {"r²SCAN+rVV10": 0.62, "rev-vdW-DF2": 0.78, "optB88-vdW": 0.43, "HSE06-D3(BJ)": 0.54, "ωB97M-V": 0.74, "spread": "0.35 eV (56%)"}, "reaction_energy_with_the_by_product_in_the_gas_eV": {"r²SCAN+rVV10": 0.56, "rev-vdW-DF2": 0.67, "optB88-vdW": 0.36, "HSE06-D3(BJ)": 0.55, "ωB97M-V": 0.63, "spread": "0.31 eV (55%)"}, "desorption_barrier_of_the_by_product_eV": {"r²SCAN+rVV10": 1.0, "rev-vdW-DF2": 0.9, "optB88-vdW": 1.02, "HSE06-D3(BJ)": 0.94, "ωB97M-V": 1.04, "spread": "0.14 eV (14%)"}, "vibrations": "calculated", "log10_prefactor_per_second_at_250_C": 14.2}, "log10_rate_of_the_fastest_reaction_per_site_per_second": {"r²SCAN+rVV10": [-9.2, -7.7, -6.6], "rev-vdW-DF2": [-11.1, -9.2, -7.9], "optB88-vdW": [-7.5, -5.8, -5.0], "HSE06-D3(BJ)": [-8.4, -6.9, -6.0], "ωB97M-V": [-8.6, -7.2, -6.3], "spread": [3.6, 3.4, 2.9]}, "other_reactions": [{"equation": "Mo(MeCp)(CO)₂(NO) → Mo(MeCp)(CO)(NO)* + CO", "doubts": ["Some of these results are doubtful; see the notes after them."], "r²SCAN+rVV10": {"top_eV": 0.8, "reaction_energy_with_the_by_product_in_the_gas_eV": 0.7}, "notes_on_the_results": {"doubts": ["Another proposed path, which might be lower, came to nothing in DFT."]}}], "notes_on_the_results": {"doubts": ["D3's coefficients for Mo switch near these structures, by a step of about 0.09 eV for each such atom, so HSE06-D3(BJ)'s values are less sure."]}}}, "co_reactant_on_the_clean_surface": {"Co(0001)": {"cell": "0.84 nm², 64 atoms before the gas, 3×3 k-points and 510 eV", "whole_molecule": {"held_by": "2 bonds between its H and the face's Co", "shortest_distances_Å": {"its H to the face's Co": 1.62}, "its_most_stretched_bond": "H–H, by 18%", "bader_charge_of_the_bound_molecule_e": -0.08, "binding_energy_eV": {"r²SCAN+rVV10": -0.34, "rev-vdW-DF2": -0.27, "optB88-vdW": -0.21, "spread": "0.13 eV (38%)"}, "vibrations": "calculated", "desorption": {"log10_prefactor_per_second_at_250_C": 14.1, "log10_rate_constant_per_second": {"r²SCAN+rVV10": [10.8, 11.4, 11.9], "rev-vdW-DF2": [11.6, 12.1, 12.4], "optB88-vdW": [12.4, 12.7, 12.9], "spread": [1.6, 1.3, 1.0]}}}, "fastest_reaction_by_r²SCAN+rVV10_at_250_C": {"equation": "H₂ → H* + H*", "doubts": ["Some of these results are doubtful; see the notes after them."], "sort": "scission of its H–H bond", "lengths_at_its_top_Å": {"H–H, parting": 1.14}, "bader_charge_of_the_gas's_atoms_at_its_end_e": -0.71, "barrier_eV": {"r²SCAN+rVV10": 0.06, "rev-vdW-DF2": 0.06, "optB88-vdW": 0.09, "spread": "0.03 eV"}, "top_eV": {"r²SCAN+rVV10": -0.27, "rev-vdW-DF2": -0.21, "optB88-vdW": -0.11, "spread": "0.16 eV (59%)"}, "reaction_energy_eV": {"r²SCAN+rVV10": -1.28, "rev-vdW-DF2": -0.98, "optB88-vdW": -0.89, "spread": "0.39 eV (30%)"}, "vibrations": "calculated", "notes_on_the_results": {"doubts": ["By r²SCAN+rVV10 at 250 °C its H could return within a second, so its rate holds only if that H is carried off."]}}, "log10_rate_of_the_fastest_reaction_per_site_per_second": {"r²SCAN+rVV10": [6.3, 6.2, 6.2], "rev-vdW-DF2": [6.2, 6.2, 6.1], "optB88-vdW": [6.1, 6.0, 5.9], "spread": [0.2, 0.2, 0.3]}}}, "co_reactant_on_what_the_precursor_leaves_at_250_C": {"SiO₂": {"the_fragment": "It's the product of O–H* + Mo(MeCp)(CO)₂(NO) → O–Mo(CO)₂(NO)* + MeCpH. The fragment is taken as given. By r²SCAN+rVV10 at 250 °C and 10 Pa it forms at 10^-7.7 s⁻¹ for each site. An atom that is called the face's may be the fragment's.", "cell": "1.45 nm², 107 atoms before the gas, 1×1 k-points and 540 eV", "whole_molecule": {"held_by": "no bond or hydrogen bond, going by distances", "shortest_distances_Å": {"its H to the face's Mo": 2.08}, "its_most_stretched_bond": "H–H, by 4%", "bader_charge_of_the_bound_molecule_e": 0.01, "binding_energy_eV": {"r²SCAN+rVV10": -0.31, "rev-vdW-DF2": -0.26, "optB88-vdW": -0.26, "HSE06-D3(BJ)": -0.32, "ωB97M-V": -0.34, "spread": "0.08 eV (26%)"}, "vibrations": "calculated", "desorption": {"log10_prefactor_per_second_at_250_C": 14.9, "log10_rate_constant_per_second": {"r²SCAN+rVV10": [12.5, 12.9, "at once"], "rev-vdW-DF2": ["at once", "at once", "at once"], "optB88-vdW": ["at once", "at once", "at once"], "HSE06-D3(BJ)": [12.4, 12.9, "at once"], "ωB97M-V": [12.1, 12.6, 13.0]}}}, "fastest_reaction_by_r²SCAN+rVV10_at_250_C": {"equation": "Mo(CO)₂(NO)* + H₂ → Mo(CO)(NO)(H₂)* + CO", "doubts": ["Some of these results are doubtful; see the notes after them."], "sort": "displacement of the fragment's CO", "lengths_at_its_top_Å": {"Mo–C, parting": 3.67, "Mo–H, forming": 1.73}, "barrier_eV": {"r²SCAN+rVV10": 1.64, "rev-vdW-DF2": 1.67, "optB88-vdW": 1.64, "HSE06-D3(BJ)": 1.52, "ωB97M-V": 1.22, "spread": "0.45 eV (27%)"}, "top_eV": {"r²SCAN+rVV10": 1.33, "rev-vdW-DF2": 1.42, "optB88-vdW": 1.38, "HSE06-D3(BJ)": 1.2, "ωB97M-V": 0.88, "spread": "0.54 eV (41%)"}, "reaction_energy_with_the_by_product_in_the_gas_eV": {"r²SCAN+rVV10": 1.46, "rev-vdW-DF2": 1.47, "optB88-vdW": 1.54, "HSE06-D3(BJ)": 1.33, "ωB97M-V": 1.03, "spread": "0.51 eV (35%)"}, "desorption_barrier_of_the_by_product_eV": {"r²SCAN+rVV10": 0.33, "rev-vdW-DF2": 0.28, "optB88-vdW": 0.38, "HSE06-D3(BJ)": 0.2, "ωB97M-V": 0.29, "spread": "0.18 eV (55%)"}, "vibrations": "calculated", "log10_prefactor_per_second_at_250_C": 13.2, "notes_on_the_results": {"doubts": ["Its saddle is very loose, or another motion's."]}}, "log10_rate_of_the_fastest_reaction_per_site_per_second": {"r²SCAN+rVV10": [-12.1, -8.9, -6.8], "rev-vdW-DF2": [-13.1, -9.7, -7.5], "optB88-vdW": [-12.6, -9.4, -7.2], "HSE06-D3(BJ)": [-10.6, -7.7, -5.8], "ωB97M-V": [-6.7, -4.6, -3.2], "spread": [6.4, 5.1, 4.3]}, "other_reactions": [{"equation": "Mo(CO)₂(NO)* + H₂ → MoH(CO)₂(NO)* + H*, with that H on an atom that held the fragment", "r²SCAN+rVV10": {"top_eV": 0.67, "reaction_energy_eV": 0.55}, "notes_on_the_results": {"doubts": ["At 250 °C its product mostly falls back."]}}]}}, "comparison": {"about": "These are calculated steps on ideal slabs, and no forecast of whether or where a film grows, even where the methods agree. A rule that we built on such steps called 22 of 50 published cases of selective deposition rightly (44%), where always saying “no selectivity” gets 25. What follows comes from the same states as the rates above. The precursor's uptake is how often an empty site gains it for at least a second. Where the bound molecule stays that long, every collision is assumed to count, less any that a calculated saddle before that state turns back. Otherwise it's the collisions times the chance of its likeliest reaction that leaves its central atom there. It has a range where a product can fall back or carry that atom off, or where the whole molecule, if it ignored its neighbours, would fill most sites but leaves within a second, as the further step that uses that state up takes a second or no time. Where r²SCAN+rVV10 has a by-product leave within that second, its calculated exit is the further step, and gives no range.", "log10_of_the_precursor's_uptake_on_Co(0001)_over_that_on_SiO₂": {"r²SCAN+rVV10": [13.4, 11.8, 10.7], "rev-vdW-DF2": [15.3, 13.4, 12.0], "optB88-vdW": ["0.0 to 11.1", 9.9, 9.1], "spread": [15.3, 3.5, 2.9]}, "at_250_C": "By r²SCAN+rVV10, on Co(0001) the precursor binds by 3.2 eV and stays, and is assumed to be taken up at every collision, which is an upper limit, as any barrier on its way in is left out. On SiO₂ the precursor is taken up by reacting (O–H* + Mo(MeCp)(CO)₂(NO) → O–Mo(CO)₂(NO)* + MeCpH), at about 10^-8 s⁻¹. Its calculated uptake is at least tenfold faster on Co(0001) by all 3 methods."}, "run_times": {"about": "Measured hours of all the calculations that this pair draws on, most of which other records share. A card is a GPU.", "programs": ["dft", "dft", "PET-MAD-S 1.6.0", "PET-OMat-S 1.0.0", "simple-dftd3 1.7"], "r²SCAN+rVV10": {"core_hours": 1807.71}, "rev-vdW-DF2": {"core_hours": 37.22}, "optB88-vdW": {"core_hours": 58.14}, "HSE06-D3(BJ)": {"core_hours": 53.0, "card_hours": 0.01}, "ωB97M-V": {"core_hours": 202.15, "card_hours": 0.01}, "searches, and other runs": {"core_hours": 281.75, "card_hours": 0.11}}}